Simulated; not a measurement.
{"formula": "ZrGeTe4", "space_group": "Cmc2_1", "property": "the gap in a hybrid made for molecules, with unscreened exchange at long range", "method": {"name": "a long-range corrected hybrid, starting from the crystal as relaxed in r²SCAN+rVV10", "program": "dft", "settings": {"hybrid": "LC-wPBE"}, "run_in": "LC-ωPBE", "as_run": ["The DFT code calculated the crystal as relaxed in r²SCAN+rVV10, with no atom moved, in LC-ωPBE, which has no exact exchange at short range and 100% at long range, on PBE."], "in_general": "CAM-B3LYP (Yanai et al., 2004) and LC-ωPBE (Vydrov and Scuseria, 2006) lack a crystal's screening. Spin–orbit coupling and zero-point motion are left out. Allowing for those, in our tests CAM-B3LYP's gaps were 1 to 3 eV too wide in semiconductors and main-group oxides, and LC-ωPBE's 4 to 5, reaching 5 and 7 with partly filled d shells. CAM-B3LYP was within about 1 eV in alkali halides and alkaline-earth fluorides. The DFT code gives the levels and the moments. Our own scripts find the band edges, taking levels between the k-mesh's points from a like hybrid of shorter range.", "caveats": ["Spin–orbit coupling, which is left out, may narrow this gap. In our tests on 257 tellurides, pooled over methods from PBE and r²SCAN to hybrids and G₀W₀, it took 0.2 eV off the gap in the median, and up to 0.6."]}, "notes": ["The DFT code calculated the crystal as relaxed in r²SCAN+rVV10, with no atom moved, in LC-ωPBE, which has no exact exchange at short range and 100% at long range, on PBE."], "values": {"band_gap_by_LC-ωPBE_in_eV": 4.69}, "structure": {"cell": {"a": 4.007, "b": 16.194, "c": 11.078}, "sites": [["Zr", "4a", 0, 0.1529, 0], ["Ge", "4a", 0, 0.2716, 0.1911], ["Te", "4a", 0, 0.1208, 0.7264], ["Te", "4a", 0, 0.2217, 0.4233], ["Te", "4a", 0, 0.3994, 0.6859], ["Te", "4a", 0, 0.4815, 0.4698]], "relaxed_in": "r²SCAN+rVV10", "starting_structure": "a measured one from the Crystallography Open Database"}, "notes_on_the_results": {"notes": ["Band gap (LC-ωPBE): 4.69 eV, indirect, from the zone-boundary point k = (0, 1, 0) to Γ. The least direct gap is 4.76 eV, at the zone-boundary point k = (0, 1, 0). Spin–orbit coupling, which is left out, may narrow this gap. In our tests on 257 tellurides, pooled over methods from PBE and r²SCAN to hybrids and G₀W₀, it took 0.2 eV off the gap in the median, and up to 0.6. r²SCAN+rVV10's own gap is 0.46 eV, from the zone-boundary point k = (0, 1, 0) to the zone-boundary point k = (0, 0, 0.5), and its least direct gap is 0.55 eV. Here k is in the reciprocal axes of the conventional cell."]}, "run_times": {"this_calculation": ["LC-ωPBE single point (12 atoms, 81 k-points): 3.3 min on 32 vCPUs (Intel Xeon).", "The DFT code, double-range-separated hybrid single point with band energies (12 atoms, 81 k-points, bands at 5 k-points): 3.2 min on 32 vCPUs (AMD EPYC).", "Together these used 3.4 vCPU-hours."]}}